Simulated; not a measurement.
{"material": "amorphous Sn₅₃Zn₃₁W₁₆ oxide", "family": "amorphous oxide semiconductors", "design": {"base": "Sn", "second": "W", "second_percent": 16, "third": "Zn", "third_percent": 31, "fourth": null, "fourth_percent": 0}, "nominal_atomic_percent": {"O": 64.91, "Sn": 18.6, "W": 5.61, "Zn": 10.88}, "method": "One cell of this glass, which learned potentials quenched from the melt and DFT then relaxed. One cell's values scatter about the glass's. Springs kept the hot anions from pairing. So fast a quench leaves more disorder than a real glass has, and the composition may really crystallise or unmix. VASP then calculated the cells in r²SCAN+rVV10 at one k-point, without spin. A cell counts as relaxed if no force is over 0.15 eV/Å. A learned potential proposes how the ions follow a strain or a field, and directions in which it slides are pinned. That can leave one cell's modulus a fifth too high. The moduli are Voigt's averages, an upper bound. Neighbours are counted within 1.32 times the cation's usual distance to its three nearest anions, and their means are over the cations. The mean bond length averages each kind of bond's median. The formation energy is from the elements' crystals and molecules, whose runs had their own cutoff and k-meshes, with no correction. The electrons' responses are plain r²SCAN's. The spectrum is of independent electrons on a finer mesh, with the empty bands raised by HSE06's shift. Tauc's line is fitted where α is 30,000 to 200,000 per cm, and no gap is given where it ends well below the cells' lowest transitions. The index is at 633 nm, from ε∞ in a finite field, with that spectrum's dispersion.", "check_against_measurements": {"summary": "Against measurements on dense films and bulk glasses of oxides and oxynitrides, this method's mean error, and its root-mean-square error in a change, were: density 1% low and 5% (45 cases); Young's modulus 18% low and 21% (29 cases); index 1% high and 3% (34 cases); dielectric constant κ 3% low and 37% (76 cases); Tauc gap 13% low and 23% (31 cases, and 1 with no value). Over amorphous materials of all sorts, they were 1% high and 2% for 50 bond lengths, and 1% high and 13% for 53 coordination numbers. No formation energy or thermal conductivity was compared.", "properties": {"density": {"bar": "met", "least_change_taken_as_resolved": "12%"}, "Young's modulus": {"bar": "missed, with an error in a change of 21% (23% among films), against a bar of 11% and 64% for predicting no change", "least_change_taken_as_resolved": "26%"}, "refractive index": {"bar": "missed, with an error in a change of 4.1% among films, against a bar of 3.5% and 19% for predicting no change", "least_change_taken_as_resolved": "7%"}, "dielectric constant κ": {"bar": "missed, with an error in a change of 37% (45% among films), against a bar of 15% and 90% for predicting no change", "least_change_taken_as_resolved": "57%"}, "mean bond length": {"bar": "missed, with an error in a change of 2.7% among films, against a bar of 2% and 22% for predicting no change", "least_change_taken_as_resolved": "4%"}, "mean coordination number": {"bar": "missed, with an error in a change of 13% (15% among films), against a bar of 10% and 69% for predicting no change", "least_change_taken_as_resolved": "17%"}}}, "atoms_in_the_cell": {"O": 65, "Sn": 18, "W": 6, "Zn": 11}, "density_g_per_cm3": 5.966, "youngs_modulus_gpa": 64.49, "mean_coordination": 5.143, "mean_bond_length_angstrom": 1.99, "formation_energy_ev_per_atom": -1.799, "bulk_modulus_gpa": 48.558, "shear_modulus_gpa": 25.218, "failures": [], "structure_from_the_learned_potential": {"cubic_cell_side_angstrom": 11.166, "positions_angstrom": {"O": [[10.369, 5.219, 9.225], [0.965, 6.588, 7.754], [4.936, 2.052, 3.748], [5.886, 10.837, 3.948], [11.104, 6.762, 2.822], [7.238, 9.307, 8.848], [9.322, 3.491, 1.622], [8.051, 4.316, 10.133], [2.196, 1.294, 2.965], [2.821, 8.786, 6.718], [7.527, 7.466, 10.991], [6.555, 5.062, 1.516], [0.359, 8.393, 5.49], [7.336, 3.691, 3.598], [8.944, 1.328, 7.857], [9.548, 9.359, 0.973], [9.449, 9.45, 6.858], [2.015, 7.403, 10.79], [9.279, 4.057, 6.982], [2.838, 3.394, 5.617], [2.59, 0.999, 8.65], [11.154, 1.231, 1.643], [5.731, 2.78, 0.452], [4.522, 6.864, 7.819], [5.303, 0.652, 9.968], [8.446, 8.693, 3.855], [7.16, 2.353, 5.918], [4.663, 8.343, 4.546], [8.09, 1.673, 10.731], [6.082, 7.305, 2.63], [9.556, 7.999, 9.214], [9.782, 10.765, 9.856], [10.898, 2.215, 9.797], [6.683, 8.519, 6.179], [7.443, 1.474, 2.071], [2.365, 2.32, 11.023], [2.452, 0.188, 6.132], [7.487, 6.323, 8.332], [3.276, 10.019, 10.006], [0.902, 4.49, 0.679], [0.347, 3.633, 3.153], [7.195, 5.746, 5.371], [3.579, 8.465, 1.827], [0.986, 9.9, 8.145], [5.586, 5.551, 10.2], [4.015, 5.99, 1.191], [4.605, 10.084, 7.779], [8.59, 6.091, 2.984], [3.092, 3.78, 2.382], [5.573, 4.174, 7.721], [4.391, 0.205, 1.334], [1.54, 9.921, 0.835], [9.756, 6.431, 0.635], [6.838, 10.135, 0.132], [3.111, 4.712, 9.385], [8.865, 1.144, 4.279], [5.047, 5.261, 3.821], [0.899, 3.776, 7.775], [2.576, 10.095, 3.598], [4.788, 8.257, 10.72], [11.045, 1.911, 5.721], [10.798, 9.674, 3.277], [2.432, 6.857, 4.221], [9.747, 6.772, 6.91], [0.144, 5.036, 5.559]], "Sn": [[1.542, 2.753, 1.636], [11.093, 8.312, 7.458], [6.199, 0.803, 0.631], [9.578, 8.001, 2.355], [5.472, 9.862, 9.634], [4.049, 6.921, 3.168], [7.587, 3.519, 0.661], [5.838, 6.843, 0.637], [1.032, 3.323, 5.052], [4.015, 0.307, 3.307], [0.962, 10.855, 2.534], [9.135, 2.239, 6.048], [4.747, 8.403, 6.527], [8.124, 8.006, 7.441], [6.847, 1.533, 4.097], [10.542, 5.07, 1.874], [8.515, 9.246, 10.508], [8.774, 6.138, 10.015]], "W": [[4.677, 5.31, 8.714], [9.437, 1.301, 9.561], [2.847, 8.82, 0.234], [2.612, 10.623, 7.667], [7.013, 5.421, 3.635], [10.95, 5.161, 7.527]], "Zn": [[6.563, 8.951, 4.068], [3.943, 3.673, 4.171], [2.387, 5.507, 0.021], [9.844, 9.525, 4.957], [0.552, 6.634, 4.63], [2.188, 8.741, 4.869], [4.649, 4.028, 1.399], [9.499, 1.688, 2.505], [7.449, 4.754, 7.099], [3.456, 0.866, 10.587], [1.646, 2.737, 9.244]]}}, "structure_relaxed_by_dft": {"cubic_cell_side_angstrom": 11.164, "positions_angstrom": {"O": [[10.363, 5.213, 9.216], [0.965, 6.595, 7.765], [4.928, 2.062, 3.73], [5.881, 10.848, 3.988], [11.112, 6.758, 2.814], [7.24, 9.296, 8.839], [9.315, 3.483, 1.639], [8.061, 4.294, 10.141], [2.2, 1.301, 2.962], [2.815, 8.781, 6.74], [7.53, 7.457, 10.99], [6.559, 5.067, 1.511], [0.355, 8.389, 5.493], [7.311, 3.69, 3.587], [8.938, 1.315, 7.859], [9.543, 9.344, 0.975], [9.444, 9.444, 6.861], [1.999, 7.424, 10.802], [9.277, 4.062, 6.978], [2.847, 3.416, 5.607], [2.605, 1.023, 8.63], [11.143, 1.231, 1.647], [5.729, 2.775, 0.454], [4.521, 6.837, 7.803], [5.32, 0.658, 9.962], [8.437, 8.696, 3.849], [7.156, 2.389, 5.931], [4.653, 8.351, 4.55], [8.089, 1.663, 10.734], [6.096, 7.295, 2.644], [9.562, 7.987, 9.213], [9.791, 10.744, 9.861], [10.902, 2.211, 9.794], [6.675, 8.495, 6.185], [7.437, 1.468, 2.084], [2.359, 2.311, 11.03], [2.512, 0.201, 6.093], [7.492, 6.302, 8.328], [3.289, 10.022, 9.977], [0.886, 4.486, 0.675], [0.346, 3.631, 3.162], [7.195, 5.743, 5.374], [3.586, 8.47, 1.828], [0.99, 9.937, 8.101], [5.588, 5.566, 10.195], [4.02, 5.995, 1.199], [4.619, 10.097, 7.754], [8.589, 6.096, 2.985], [3.074, 3.805, 2.364], [5.562, 4.137, 7.74], [4.407, 0.185, 1.346], [1.563, 9.963, 0.822], [9.746, 6.411, 0.632], [6.846, 10.13, 0.127], [3.096, 4.699, 9.408], [8.852, 1.15, 4.296], [5.043, 5.278, 3.827], [0.907, 3.775, 7.755], [2.568, 10.09, 3.596], [4.789, 8.269, 10.727], [11.044, 1.889, 5.726], [10.799, 9.666, 3.274], [2.427, 6.855, 4.22], [9.756, 6.764, 6.898], [0.14, 5.025, 5.551]], "Sn": [[1.53, 2.753, 1.637], [11.098, 8.324, 7.461], [6.204, 0.798, 0.631], [9.571, 7.987, 2.357], [5.479, 9.866, 9.622], [4.043, 6.934, 3.168], [7.584, 3.515, 0.675], [5.838, 6.846, 0.64], [1.034, 3.309, 5.065], [4.012, 0.302, 3.315], [0.962, 10.857, 2.53], [9.135, 2.239, 6.063], [4.739, 8.394, 6.532], [8.129, 7.985, 7.434], [6.836, 1.557, 4.11], [10.535, 5.061, 1.882], [8.516, 9.232, 10.503], [8.77, 6.122, 10.009]], "W": [[4.665, 5.288, 8.72], [9.442, 1.289, 9.568], [2.862, 8.838, 0.228], [2.636, 10.643, 7.647], [7.002, 5.432, 3.634], [10.946, 5.165, 7.517]], "Zn": [[6.561, 8.96, 4.081], [3.938, 3.688, 4.14], [2.374, 5.524, 0.058], [9.833, 9.515, 4.957], [0.546, 6.63, 4.634], [2.18, 8.748, 4.878], [4.641, 4.026, 1.379], [9.489, 1.677, 2.514], [7.423, 4.713, 7.092], [3.462, 0.881, 10.559], [1.656, 2.77, 9.248]]}}, "run_times": ["melt and quench on the learned potential PET-MAD-S 1.6 (with VASP's single points, to correct its pressure), 6 runs (99 to 103 atoms): 2,070 to 4,877 s each on 16 vCPUs (AMD EPYC, Intel Xeon).", "r²SCAN+rVV10 relaxation in VASP, 6 runs (99 to 103 atoms): 670 to 4,078 s each on 16 vCPUs (AMD EPYC, Intel Xeon).", "r²SCAN response to a field in VASP, 4 runs (99 to 103 atoms): 2,185 to 3,008 s each on 16 vCPUs (AMD EPYC).", "r²SCAN+rVV10 force constants in VASP, 4 runs (99 to 103 atoms): 1,493 to 2,936 s each on 16 vCPUs (AMD EPYC, Intel Xeon).", "r²SCAN+rVV10 elastic constants in VASP, 5 runs (99 to 103 atoms): 2,413 to 4,749 s each on 16 vCPUs (AMD EPYC, Intel Xeon).", "HSE06 levels in VASP, 4 runs (99 to 103 atoms): 250 to 460 s each on 16 vCPUs (AMD EPYC).", "r²SCAN optical spectrum in VASP, 4 runs (99 to 103 atoms): 1,392 to 2,723 s each on 16 vCPUs (AMD EPYC).", "r²SCAN+rVV10 elastic constants in VASP, with no result: 2,837 s on 16 vCPUs (Intel Xeon)."]}